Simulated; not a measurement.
{"formula": "GaN", "space_group": "F-43m", "property": "the optical frequencies, with the atoms that move in each", "method": {"name": "lattice dynamics at Γ, starting from the crystal as relaxed in PBE", "program": "our DFT code", "run_in": "PBE", "as_run": ["Our DFT code calculated the vibrations at Γ by perturbation theory in PBE, for the relaxed crystal."], "in_general": "The harmonic frequencies at the zone centre of the primitive cell are calculated in the ground state's own method and magnetic order, for a metal or an insulator. They leave out the longitudinal shift, anharmonicity and the rest of the zone, so they can't show that a crystal is stable. Against 15 or more crystals' measurements, r²SCAN's and HSE06's highest frequency was typically 2 or 3% off, more if soft. Our DFT code gives the force constants, or VASP the forces on displaced atoms, from which our own scripts take them. The scripts impose the crystal's symmetry and the acoustic sum rule, and find the modes."}, "notes": ["Our DFT code calculated the vibrations at Γ by perturbation theory in PBE, for the relaxed crystal."], "structure": {"cell": {"a": 4.548}, "sites": [["Ga", "4a", 0, 0, 0], ["N", "4c", 0.25, 0.25, 0.25]], "relaxed_in": "PBE", "starting_structure": "a calculated one from the Open Quantum Materials Database"}, "values": {"lowest_optical_vibration_at_Γ_in_cm⁻¹": 517, "highest_vibration_at_Γ_without_the_longitudinal_shift_in_cm⁻¹": 517}, "notes_on_the_results": {"notes": ["Optical vibrations at Γ in cm⁻¹: 517 (×3). Its kinetic energy is 83% N and 17% Ga. In a polar crystal these are the transverse frequencies.", "Each element's frequency in cm⁻¹, if one of its atoms moved in every primitive cell, all in step, with the other atoms held, as a root mean square over sites and directions: Ga 211 and N 472. That leaves out the forces between an atom and its own copies, the nearest 3.2 Å away, so an atom that moved alone could be far faster. The root mean square of all the frequencies at Γ, with the three acoustic ones as zero, is 366 cm⁻¹."]}, "run_times": {"this_calculation": ["Our DFT code, PBE DFPT Γ-point phonons with their ground state (2 atoms, 9×9×9 k-mesh): 6 s on 4 vCPUs (Intel Xeon)."]}}